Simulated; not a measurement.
{"formula": "MgTe", "space_group": "R-3m", "property": "one free layer's structure and bands, and the energy to peel it off the crystal", "method": {"name": "r²SCAN+rVV10, with HSE06 for the gap that is marked so", "program": "dft", "known_error": "In our tests its exfoliation energies lay within the wide scatter of measurements for three crystals and 35% under the one measurement for a fourth, the gaps of 11 monolayers were on average a fifth narrower than tunnelling spectra give on a substrate (which itself narrows them), and the ionisation energies of three dichalcogenides were within 0.15 eV of the usual values on a substrate, so that with the narrow gaps their affinities came out 0.4 to 0.6 eV too large, while wide-gap BN's ionisation energy was 1.5 eV too small. Those tests were all without HSE06."}, "notes": ["The layer's other figures leave out spin–orbit coupling.", "The shortest contact between the crystal's layers is Te–Te.", "The layer was relaxed with about 14 Å of vacuum between its images, keeping its symmetry, and wasn't tested for distortions or unstable vibrations. Its cell is converged to about 0.3% by its stress, with any steps made between relaxations in fixed cells.", "The space group and the ground state are the bulk crystal's, as are the sizes of the errors in the later notes, though their warnings about the method hold for the layer too.", "The remaining notes are on the crystal's structure and ground state.", "The gap in r²SCAN+rVV10 is typically 20 to 30% too narrow, by our tests.", "With spin–orbit coupling a gap in r²SCAN+rVV10 is usually too narrow, so it needn't be nearer the real one than the gap without."], "caution": "Some of these results are doubtful; see the notes after them.", "structure": {"free_layer": {"layer_group_in_its_standard_setting": "p-3m1", "cell": {"a": 4.633, "b": 4.633, "gamma": 120.0}, "columns": ["element", "x", "y", "height_Å"], "atoms": [["Mg", 0.3333, 0.6667, -1.055], ["Mg", 0.6667, 0.3333, 1.055], ["Te", 0.6667, 0.3333, -1.832], ["Te", 0.3333, 0.6667, 1.832]], "relaxed_in": "r²SCAN+rVV10"}, "bulk_crystal": {"cell": {"a": 4.633, "c": 21.359}, "sites": [["Mg", "6c", 0, 0, 0.1173], ["Te", "6c", 0, 0, 0.2526]], "relaxed_in": "r²SCAN+rVV10", "starting_structure": "a calculated one from the Alexandria database"}}, "values": {"exfoliation_energy_meV_per_Å2": 11.8, "exfoliation_energy_meV_per_atom": 55, "exfoliation_energy_from_a_better_stacking_meV_per_Å2": 12.7, "layer_band_gap_eV": 3.44, "layer_gap_is_direct": false, "layer_least_direct_gap_eV": 3.67, "layer_valence_top_at": "Γ", "layer_conduction_bottom_at": "M", "layer_band_gap_hse06_eV": 3.77, "layer_band_gap_with_spin_orbit_eV": 3.19, "layer_ionisation_energy_eV": 6.28, "layer_electron_affinity_eV": 2.84, "layer_magnetic_order": "none", "layer_thickness_between_outermost_nuclei_Å": 3.66, "layer_strain_when_freed_percent": 0.0, "layer_spacing_in_the_crystal_Å": 7.12, "shortest_contact_between_layers_Å": 4.37}, "ground_state": {"method": "r²SCAN+rVV10", "program": "dft", "energy_above_hull_meV_per_atom": 71, "magnetic_order": "none"}, "notes_on_the_results": {"notes": ["By an estimate from runs of rigid layers, the crystal would gain 0.9 meV/Å² by sliding its layers to another stacking.", "Where the edges lie is less sure than the gap, since other valleys may come close.", "In HSE06, by the DFT code, at the same positions and without spin–orbit coupling, the layer's gap is 3.77 eV, direct or nearly so. The crystal's gap in HSE06 is 2.83 eV.", "In the DFT code's r²SCAN+rVV10, the layer's gap is 3.19 eV with spin–orbit coupling and 3.44 eV without.", "The remaining notes are on the crystal's structure and ground state.", "The crystal's relaxation began in space group P-3m1 with 12 atoms in the primitive cell, and ended within 0.03 Å of the higher symmetry of space group R-3m.", "The crystal lies 71 meV per atom above another structure of this formula, a measured one (COD 1538744) in space group P6_3mc."]}, "run_times": {"this_property": ["r²SCAN+rVV10 single point, 8 runs (4 atoms): from 5 s to 8 s (both of those: 100 k-points) on 4 vCPUs (Intel Xeon), summing to 52 s.", "r²SCAN+rVV10 relaxation in a fixed cell, 2 runs (4 atoms, 25 k-points, cell with vacuum): 8 s (3 steps) and 9 s (4 steps) on 4 vCPUs (Intel Xeon).", "r²SCAN+rVV10 single point with band energies, 4 runs (4 atoms, 25 k-points, cell with vacuum): from 11 s to 17 s (both of those: bands at 32 k-points) on 4 vCPUs (Intel Xeon), summing to 55 s.", "HSE06 single point with band energies, 2 runs (4 atoms): 8 s (108 k-points, bands at 1 k-point) and 18 s (36 k-points, bands at 4 k-points, cell with vacuum) on 16 vCPUs.", "r²SCAN+rVV10+SOC single point with band energies (4 atoms, 36 k-points, bands at 9 k-points, cell with vacuum): 15 s on 4 vCPUs (Intel Xeon).", "r²SCAN+rVV10+SOC single point with band energies (4 atoms, 36 k-points, with a search for the band edges over many further k-points, cell with vacuum): 9 s on 16 vCPUs (Intel Xeon).", "Together these used 19 vCPU-minutes."]}}